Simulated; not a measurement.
{"formula": "Rb4NaF6", "space_group": "R-3c", "property": "relaxed structure and formation energy", "method": {"name": "r²SCAN", "program": "dft", "known_error": "On oxides and halides in our tests, it missed measured formation enthalpies by 0.07 eV per atom and volumes by 1% on average. Its competing phases and elements may have used any of our builds. Put on one zero, their energies agreed within 0.13 meV per atom in nine of ten, but about one magnetic run in fifty ended in another state."}, "notes": ["A learned potential took the relaxation's first steps, and DFT finished it. No distortion of lower symmetry was looked for, except any that an order of spins or orbitals brings, so the crystal may be unstable against one.", "The hull is built from a list of measured and predicted phases of these elements, in the same method. Most of those were relaxed by a learned potential and then loosely by DFT, which in a few left the potential's cell as it was.", "The states at the Fermi level are averaged over about 0.1 eV.", "A label such as Rb1 counts that element's sites, in the structure's order.", "The formation energy is relative to bcc Rb, bcc Na and F₂ molecules.", "Our list of phases has no other structure of this formula, so none was compared.", "r²SCAN can give a metal moments that are too large, or that the real one lacks, and can choose the wrong order."], "caution": "Some of these results are doubtful; see the notes after them.", "values": {"formation_energy_eV_per_atom": -2.612, "energy_above_hull_meV_per_atom": 46, "cohesive_energy_eV_per_atom": 3.46, "band_gap_eV": 0.0, "states_at_fermi_level_per_eV_per_atom": 1.03, "unenhanced_sommerfeld_coefficient_mJ_per_K2_per_mol_of_atoms": 2.42, "density_g_per_cm3": 3.71, "volume_Å3_per_atom": 19.5, "magnetic_order": "ferromagnetic", "kind_of_order_is_decided_in_this_method": false, "net_moment_μB_per_formula_unit": 1.0, "dimensions_of_bonding": 3, "is_polar": false, "nearest_neighbours_Å": {"Na–F": 2.3, "Rb–F": 2.74}, "neighbours": {"Rb1": "6 F at 2.74 Å [distorted RbF₆ trigonal prism]", "Rb2": "8 F (2 at 2.87, 2 at 2.88 and 4 at 2.89 Å)", "Na": "6 F at 2.30 Å [NaF₆ octahedron]", "F": "1 Na at 2.30 Å and 5 Rb at 2.74 to 2.89 Å"}, "shortest_distances_of_other_pairs_Å": {"Rb–Na": 3.38, "Rb–Rb": 3.88}, "lowest_mixture_of_other_formulas": [{"formula": "RbF", "space_group": "Fm-3m", "share_of_atoms": 0.545, "formation_energy_eV_per_atom": -2.87, "structure_is_from": "the Materials Project"}, {"formula": "RbF2", "space_group": "I4/mmm", "share_of_atoms": 0.273, "formation_energy_eV_per_atom": -2.038, "structure_is_from": "Alexandria"}, {"formula": "NaF", "space_group": "Fm-3m", "share_of_atoms": 0.182, "formation_energy_eV_per_atom": -2.951, "structure_is_from": "the Materials Project"}], "energy_above_that_mixture_meV_per_atom": 46}, "structure": {"cell": {"a": 10.479, "c": 13.529}, "sites": [["Rb", "6a", 0, 0, 0.25], ["Rb", "18e", 0.3702, 0, 0.25], ["Na", "6b", 0, 0, 0], ["F", "36f", 0.0201, 0.1862, 0.3991]], "relaxed_in": "r²SCAN", "before_relaxation": {"source": "a calculated one from the Alexandria database", "space_group": "R-3c", "cell": {"a": 10.76, "c": 13.634}, "sites": [["Rb", "6a", 0, 0, 0.25], ["Rb", "18e", 0.3707, 0, 0.25], ["Na", "6b", 0, 0, 0], ["F", "36f", 0.0209, 0.1857, 0.3978]]}}, "notes_on_the_results": {"notes": ["The relaxed crystal is itself among the listed phases, one from Alexandria.", "The magnetic order is undecided, since the lowest states are too close to rank with confidence.", "Any gap is under 0.05 eV. Its Fermi level lies less than 0.1 eV below a gap of about 6.8 eV, with 2 holes between them for every 22 atoms. The crystal's carriers and moments are those of holes in its anions' p bands. A functional without exact exchange spreads such holes too far, and so can a hybrid on the same symmetric structure. A real crystal would probably trap them, on single anions or in bonds between two, and not be a magnetic metal."]}, "run_times": {"relaxation_and_ground_state": ["The learned potential PET-MAD, first guess at the structure, which DFT may not use (22 atoms): 16 s on 4 vCPUs (AMD EPYC).", "r²SCAN single point, 2 runs (22 atoms): 18 s (80 k-points, light settings) and 23 s (3×3×3 k-mesh, spin-polarised) on 4 vCPUs (Intel Xeon).", "r²SCAN single point, 44 runs (spin-polarised): from 15 s (22 atoms, 80 k-points, light settings) to 2.6 min (22 atoms, 256 k-points) on 16 vCPUs, summing to 35 min.", "r²SCAN relaxation (22 atoms, 108 k-points, spin-polarised, 7 steps): 30 s on 16 vCPUs (Intel Xeon).", "r²SCAN single point with band energies, 2 runs (22 atoms, 256 k-points, spin-polarised): 29 s (bands at 69 k-points) and 36 s (bands at 3 k-points) on 16 vCPUs (Intel Xeon).", "Together these used 9.8 vCPU-hours."]}}